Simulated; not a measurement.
{"formula": "CaCo2GeC", "space_group": "Cmcm", "property": "orbital make-up of the electronic states", "method": {"name": "r²SCAN, with Löwdin's projections of the states", "program": "our DFT code", "known_error": "In our tests on 61 crystals, our DFT code and VASP agreed within 0.05 eV on a centre and 1 point on a share nine times in ten, but another choice of orbitals often changes a share by 10 to 60% of itself, and typically moves a centre by 0.1 eV, or by 0.3 for an early metal's d and 0.7 for a metal's p."}, "notes": ["Our DFT code projects the states on free atoms' orbitals, made orthogonal by Löwdin's method, and our own script averages over energy, so counts and shares are approximate.", "A shell's centre is the mean energy of the middle 80% of its filled states, over all its element's atoms, and its marks are the means around their 10% and 90% points. Its count includes its share of the bonds, so a formally empty shell has one too.", "Energies are from the Fermi level, and states are counted down to −12 eV, or −17 for Ge 4s, Ge 4p and C 2p. A shell may have gaps between its marks, so its centre is a mean and needn't be a level. Weight in a distant band can pull a mark far out, and the centre too.", "Densities of states are of both spins, and are converged to about 5%, except beside narrow peaks and in dips. Those at the Fermi level are averaged over about 0.1 eV, so beside a steep edge they take in its tail.", "The rest of the states lies in shells that aren't named, such as most elements' outer s, or in no orbital, as between the atoms. Most metals' empty p shells aren't projected on, so their neighbours' counts and shares take in part of that weight.", "The empty d shell of Ca is projected on for the shares, and not for the counts.", "The d shell of Ca is wide enough to take in part of the neighbours' states, so its weight at the Fermi level can be too high.", "The remaining notes are on the crystal's structure and ground state.", "r²SCAN puts the magnetic metals Cr, Fe and Co too low in energy beside many of their compounds, so one that has been made can seem unstable, most of all where that element is among its competing phases."], "structure": {"cell": {"a": 3.847, "b": 10.383, "c": 6.782}, "sites": [["Ca", "4c", 0, 0.4495, 0.25], ["Co", "8f", 0, 0.1604, 0.0589], ["Ge", "4c", 0, 0.7294, 0.25], ["C", "4a", 0, 0, 0]], "relaxed_in": "r²SCAN", "starting_structure": "a calculated one from the Alexandria database"}, "values": {"filled_shells": {"Co 3d": {"electrons_per_atom": 7.9, "centre_eV": -2.06, "lower_mark_eV": -4.3, "upper_mark_eV": -0.6}, "Ge 4s": {"electrons_per_atom": 1.5, "centre_eV": -9.26, "lower_mark_eV": -10.1, "upper_mark_eV": -6.1}, "Ge 4p": {"electrons_per_atom": 3.3, "centre_eV": -3.35, "lower_mark_eV": -5.2, "upper_mark_eV": -1.1}, "C 2p": {"electrons_per_atom": 3.3, "centre_eV": -3.94, "lower_mark_eV": -5.1, "upper_mark_eV": -1.8}}, "states_at_the_fermi_level_per_eV_per_atom": 0.45, "mean_states_per_eV_per_atom_in_ranges_from_the_fermi_level": {"−1.5 to 0 eV": 0.98, "−0.3 to 0 eV": 0.48, "0 to 0.3 eV": 0.45, "0 to 1.5 eV": 0.45}, "shares_at_the_fermi_level_percent": {"Co 3d": 61, "C 2p": 12, "Ge 4p": 10, "Ca 3d": 10, "Ge 4s": 1, "the rest": 6}, "states_at_the_fermi_level_per_eV_per_atom_of_its_element": {"Ca 3d": 0.22, "Co 3d": 0.69, "Ge 4s": 0.027, "Ge 4p": 0.22, "C 2p": 0.26}}, "ground_state": {"method": "r²SCAN", "program": "our DFT code", "energy_above_hull_meV_per_atom": 96, "magnetic_order": "none"}, "notes_on_the_results": {"notes": ["Within 1.5 eV of the Fermi level the density of states, per eV and atom and averaged over about 0.1 eV, is highest (1.52) at −1.15 eV. It stays above half of that from −2.23 to −0.53 eV, which reaches beyond those 1.5 eV. Within 1.5 eV of the Fermi level it is lowest (0.23) at +0.75 eV."]}, "run_times": {"this_property": ["Our DFT code, r²SCAN single point with density of states, 2 runs (10 atoms, 600 k-points, 3,240-point k-mesh for the density of states): 20 to 33 s each on 16 vCPUs (AMD EPYC).", "Of these, the runs added for the analysis of the shells (methods run: r²SCAN) used 5.3 vCPU-minutes.", "Of these, the runs added for the analysis of the Fermi level (methods run: r²SCAN) used 8.8 vCPU-minutes.", "A calculation may also rest on runs that weren't added for it."]}}